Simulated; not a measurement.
{"step": "TiCpCl3* + AlI2* → TiCpCl2* + AlClI2*", "abbreviations": {"Cp": "cyclopentadienyl, C5H5"}, "face": "Al₃Ti(110)", "about": "Part of a network of reactions for the thermal atomic layer deposition of Al3Ti on itself. The slab was cut from the crystal at rev-vdW-DF2's lattice (a = 3.833, c = 8.610 Å), and is 8.1 Å thick, with its lowest 57% of atoms held and Al outermost. In rev-vdW-DF2 it had the lowest surface energy of 23 endings of 9 low-index faces that aren't polar, each in its smallest cell, at chemical potentials midway between those of the film's equilibria with its two neighbouring solids. In rev-vdW-DF2's tests of this slab with Cl, CO and an adatom, a finer k-mesh than the energies' moved an energy of adsorption by up to 0.03 eV (1.9%), a wider cell (where the site was the same) by 0.007 eV (0.5%), and more held layers by 0.07 eV (4.5%), where the percentages are of those energies' mean size.", "method": "Plane-wave PAW DFT in our DFT code. rev-vdW-DF2 made the structures and vibrations, from starts that learned potentials proposed, and r²SCAN+rVV10, optB88-vdW and RPBE are single points on those structures. optB88-vdW is close kin to rev-vdW-DF2, so their agreement shows little, and RPBE has no dispersion, so it binds large fragments too weakly. A star marks what is adsorbed. Each fragment is alone in its cell on a clean face, where a film that grows is crowded and rough. Energies are electronic, with no zero-point energy unless they say so. The slab is Al88Ti24, with its lowest 64 atoms held, in a cell of 1.87 nm² by 27.5 Å, with a dipole correction. Its k-mesh is 2×2 shifted for structures and 2×2 shifted for energies, which are extrapolated from a Gaussian smearing of 0.2 eV. Each energy had a search for lower electronic states. rev-vdW-DF2's also tested for a magnet, and the other methods have spin only where it found one. Wavenumbers are with the slab held still, so by the reduced mass the stretch of a bond to one of its atoms is too low, by up to about half where that atom is much the lighter. Reactants and products are each at their lowest found, and apart, from runs that aren't among those timed here. For a metal complex that any cycle doses, a whole silane, H2, O2, O3 and N2O, that is only among the forms in which it lands from the gas. Atoms count as bonded within 1.22 times the sum of their covalent radii plus 0.1 Å, and hollows of different stacking aren't told apart.", "search": "The learned potential PET-MAD began 18 scans and 40 guesses with the bonds half made, and refined the lowest. Another learned potential climbed from 32 copies of the lowest tops. DFT tried 2 of the lowest paths, and a lower one may exist. Moves between sites and conformers are taken to be faster than the step. One calculator jumped between all these structures, which is the likely cause of any warning on its trajectory's energy.", "known_errors": ["Against 15 barriers of small molecules on Ru, Rh, Ir and NiAl, derived from measurements (three are those of functionals that match molecular beams, one of them RPBE), the mean absolute error was 0.41 eV (46% of the mean size) in rev-vdW-DF2, 0.50 (55%) in r²SCAN+rVV10, 0.35 (39%) in optB88-vdW and 0.16 (18%) in RPBE. On average rev-vdW-DF2 put the 7 from the gas 0.56 eV (77%) too low, the 5 splittings on the surface 0.29 eV (31%) too low and the 3 recombinations 0.28 eV (22%) too high. In rev-vdW-DF2, 29 differences between them of over 0.2 eV (0.87 on average) were 58% off, and 86% had the right sign. So rev-vdW-DF2 missed our pass mark (0.2 eV and 25%, with differences under 50% off and 85% right in sign). RPBE met it. Trends between faces are barely tested. No measured case had a halogen, a precursor or a large ligand, or was on Mo or a silicide.", "In all 26 whole reactions that were checked against tabulated enthalpies (of metal halides, carbonyls and RuO₄), all four methods put the way from the gaseous precursor to the film too far uphill, by a mean 1.6 to 1.9 eV a molecule (47% to 57% of the mean size). Their spread doesn't show this error, and how it's shared among the steps is unknown.", "A random 162 steps were searched again on PET-MAD alone, about three times as hard and from another seed. In rev-vdW-DF2 its top was over 0.1 eV lower (about 14% of a typical barrier) in 24, and that much higher in 11. Only 10 of the lower ones were converged saddles that lead to the products, and those were at most 0.5 eV lower.", "As a test of the program alone, VASP made r²SCAN+rVV10 single points on the same structures for 1099 steps of smaller fragments without spin. Its barriers differed from our DFT code's by a mean 0.004 eV (0.6% of their mean size), and by at most 0.03."], "outcome": "On the lowest proposed path DFT couldn't converge this step's saddle, so the barrier is only an estimate, which may be too high or too low. The top is no stationary point: DFT relaxed it with its reacting coordinates held where PET-MAD's path was highest, and with springs on any other bond within the adsorbate that was about to part. ", "reaction_energy_eV": {"rev-vdW-DF2": -0.98, "r²SCAN+rVV10": -0.99, "optB88-vdW": -0.87, "RPBE": -0.45, "range": "0.54 eV, 66% of their mean size (0.12 eV without RPBE)", "signs": "agree"}, "in_rev-vdW-DF2": {"apart": {"TiCpCl3*": "Cl to 1 Al (×2)", "AlI2*": "Al to 4 Al and 1 Ti; I to 1 Al (×2)", "AlClI2*": "Al to 4 Al and 1 Ti; Cl to 1 Al; I to 1 Al (×2)", "TiCpCl2*": "Ti to 4 Al and 1 Ti; Cl to 1 Al (×2)"}, "at_the_top": {"bonds_to_the_slab_Å": {"Cl12–Al(s)": [2.42], "Cl13–Al(s)": [2.46], "Cl14–Al(s)": [2.4], "Al15–Ti(s)": [2.62], "Al15–Al(s)": [2.77, 2.89, 3.01, 3.11], "I16–Al(s)": [2.9]}, "own_bonds_Å": {"Ti1–C2": 2.32, "Ti1–C4": 2.32, "C2–C4": 1.42, "Ti1–C6": 2.35, "C4–C6": 1.42, "Ti1–C8": 2.39, "C6–C8": 1.42, "Ti1–C10": 2.37, "C2–C10": 1.43, "C8–C10": 1.41, "Ti1–Cl12": 2.42, "Ti1–Cl13": 2.39, "Ti1–Cl14": 2.45, "Al15–I16": 2.71, "Al15–I17": 2.61}, "bader_charge_e": -1.73, "bader_charges_e": {"Ti1": 1.6, "C2": -0.15, "C4": -0.14, "C6": -0.13, "C8": -0.13, "C10": -0.13, "Cl12": -0.78, "Cl13": -0.78, "Cl14": -0.79, "Al15": 0.75, "I16": -0.71, "I17": -0.69}, "work_function_eV": {"clean": 4.31, "with_it": 4.15}, "d_band_centre_of_the_bonded_atoms_when_clean_eV": 1.23, "moment_of_the_cell_μB": 1.0, "largest_move_of_a_slab_atom_Å": 0.12, "wavenumbers_cm-1": "19 25 29 34 35 44 48 54 55 57 67 88 92 101 121 153 174 186 202 226 242 246 256 289 316 333 372 592 594 800 804 817 826 828 893 901 1001 1016 1056 1057 1125 1253 1357 1363 1419 1436 3134 3138 3149 3151 3161"}}, "notes": ["TiCpCl3* is taken as it lands from the gas, with no full bond from its Ti to the slab. A form with one may be much lower, and may be the one in which it lands on another face.", "Whatever has over nine atoms other than H is in a wider cell than the rest. Each energy is taken against its own cell's clean slab."], "doubts": ["Some of these results are doubtful; see the notes after them."], "notes_on_the_results": {"doubts": ["TiCpCl3* has a moment in r²SCAN+rVV10 that differs from rev-vdW-DF2's by over 2 μB, so that energy may include the slab's own magnetism.", "TiCpCl2* has a moment in r²SCAN+rVV10 that differs from rev-vdW-DF2's by over 2 μB, so that energy may include the slab's own magnetism.", "The top has a moment in r²SCAN+rVV10 that differs from rev-vdW-DF2's by over 2 μB, so that energy may include the slab's own magnetism.", "The top had the program's warning on its electronic state: unconfirmed state."]}, "run_times": ["a search for a fragment's poses with the learned potential PET-MAD (126 atoms): 794 s on 16 vCPUs (AMD EPYC).", "a search for a step's saddles with the learned potential PET-MAD (129 atoms): 2,206 s on 16 vCPUs (Intel Xeon).", "rev-vdW-DF2 search for a saddle and its ends in our DFT code, with the learned potential PET-MAD choosing the steps (129 atoms): 3,528 s on 16 vCPUs (AMD EPYC).", "rev-vdW-DF2 relaxation of a slab in our DFT code (112 atoms): 39 s on 16 vCPUs (AMD EPYC).", "rev-vdW-DF2 single point on a slab in our DFT code, with a search for lower electronic states, 3 runs (112 to 129 atoms): 21 to 235 s each on 16 vCPUs (AMD EPYC).", "r²SCAN+rVV10 single point on a slab in our DFT code, with a search for lower electronic states, 2 runs (112 to 129 atoms): 121 to 3,044 s each on 16 vCPUs (AMD EPYC, Intel Xeon).", "optB88-vdW single point on a slab in our DFT code, with a search for lower electronic states, 2 runs (112 to 129 atoms): 41 to 371 s each on 16 vCPUs (AMD EPYC, Intel Xeon).", "RPBE single point on a slab in our DFT code, with a search for lower electronic states, 2 runs (112 to 129 atoms): 27 to 686 s each on 16 vCPUs (AMD EPYC, Intel Xeon).", "searches for saddles and their ends with a learned potential, and not DFT (129 atoms): 41 s on one shared H100.", "rev-vdW-DF2 force constants of an adsorbate by finite differences in our DFT code, 3 runs (129 atoms): 996 to 4,035 s each on 16 vCPUs (AMD EPYC, Intel Xeon)."]}